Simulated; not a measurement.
{"formula": "IrCu3", "space_group": "P4/nmm", "property": "orbital make-up of the electronic states", "method": {"name": "r²SCAN, with Löwdin's projections of the states", "program": "our DFT code", "known_error": "In our tests on 61 crystals, our DFT code and VASP agreed within 0.05 eV on a centre and 1 point on a share nine times in ten, but another choice of orbitals often changes a share by 10 to 60% of itself, and typically moves a centre by 0.1 eV, or by 0.3 for an early metal's d and 0.7 for a metal's p."}, "notes": ["Our DFT code projects the states on free atoms' orbitals, made orthogonal by Löwdin's method, and our own script averages over energy, so counts and shares are approximate.", "A shell's centre is the mean energy of the middle 80% of its filled states, over all its element's atoms, and its marks are the means around their 10% and 90% points. Its count includes its share of the bonds, so a formally empty shell has one too.", "Energies are from the Fermi level, and states are counted down to −12 eV. A shell may have gaps between its marks, so its centre is a mean and needn't be a level. Weight in a distant band can pull a mark far out, and the centre too.", "Densities of states are of both spins, and are converged to about 5%, except beside narrow peaks and in dips. Those at the Fermi level are averaged over about 0.1 eV, so beside a steep edge they take in its tail.", "The rest of the states lies in shells that aren't named, such as most elements' outer s, or in no orbital, as between the atoms. Most metals' empty p shells aren't projected on, so their neighbours' counts and shares take in part of that weight.", "These states are calculated without spin–orbit coupling, which would split Ir 5d."], "structure": {"origin_choice": 2, "cell": {"a": 2.693, "c": 13.522}, "sites": [["Ir", "2c", 0.25, 0.25, 0.0674], ["Cu", "2c", 0.25, 0.25, 0.3227], ["Cu", "2c", 0.25, 0.25, 0.5595], ["Cu", "2c", 0.25, 0.25, 0.7962]], "relaxed_in": "r²SCAN", "starting_structure": "a calculated one from the Alexandria database"}, "values": {"filled_shells": {"Ir 5d": {"electrons_per_atom": 7.9, "centre_eV": -3.86, "lower_mark_eV": -6.8, "upper_mark_eV": -0.9}, "Cu 3d": {"electrons_per_atom": 9.8, "centre_eV": -2.93, "lower_mark_eV": -4.5, "upper_mark_eV": -1.7}}, "states_at_the_fermi_level_per_eV_per_atom": 0.38, "mean_states_per_eV_per_atom_in_ranges_from_the_fermi_level": {"−1.5 to 0 eV": 0.63, "−0.3 to 0 eV": 0.38, "0 to 0.3 eV": 0.46, "0 to 1.5 eV": 0.42}, "shares_at_the_fermi_level_percent": {"Ir 5d": 47, "Cu 3d": 22, "the rest": 31}, "states_at_the_fermi_level_per_eV_per_atom_of_its_element": {"Ir 5d": 0.71, "Cu 3d": 0.11}}, "ground_state": {"method": "r²SCAN", "program": "our DFT code", "energy_above_hull_meV_per_atom": 36, "magnetic_order": "none"}, "notes_on_the_results": {"notes": ["Within 1.5 eV of the Fermi level the density of states, per eV and atom and averaged over about 0.1 eV, is highest (1.29) at the lower end of that range. Within 1.5 eV of the Fermi level it is lowest (0.27) at the upper end of that range."]}, "run_times": {"this_property": ["Our DFT code, r²SCAN single point with density of states (8 atoms, 507 k-points, 2,880-point k-mesh for the density of states): 84 s on 4 vCPUs (Intel Xeon)."]}}